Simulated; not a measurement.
{"formula": "Sr2NiCuN", "space_group": "P4/mmm", "property": "optical response and colour of a metal", "method": {"name": "r²SCAN", "program": "dft", "known_error": "In our tests on 21 metals, its reflectance near 633 nm missed the measured one by 4 percentage points in the median, but by 19 to 28 in copper, TiN and AuAl₂, and in an earlier test by 38 in VN."}, "notes": ["The spectrum is that of independent particles, without local fields or spin–orbit coupling. The free electrons' damping isn't calculated, but taken as 0.1 eV. The transitions between bands are smeared by 0.1 eV, and their lifetimes, which would smooth peaks and dips, are left out.", "A reflectance is a flat surface's at normal incidence, and the colour is that of its mirror reflection in daylight. They and ε are means over polarisations. The film is free-standing and has that mean ε, and the sunlight is AM1.5G. The sphere is far smaller than the wavelength, and a value for a range is a mean over photon energy. The dip is the lowest clear local minimum from 390 to 750 nm, and its place is only rough.", "r²SCAN puts the filled d bands of Cu too high, so any transitions from them begin too low, in a true metal by some tenths of an eV. These are the figures of the magnetic order that is given, and can change much with that order. The plasma energy and colour can be far off if the moments are false.", "The lowest plasmon is taken as the first energy at which ε₁ rises through zero with an ε₂ under 2, or under 5 if that zero is sharp. The strongest peak of energy loss can lie far higher."], "caution": "The crystal's structure or ground state is in some doubt; see the notes after the results.", "structure": {"cell": {"a": 5.332, "c": 3.577}, "sites": [["Sr", "2e", 0, 0.5, 0.5], ["Ni", "1a", 0, 0, 0], ["Cu", "1c", 0.5, 0.5, 0], ["N", "1b", 0, 0, 0.5]], "relaxed_in": "r²SCAN", "starting_structure": "a calculated one from the Alexandria database"}, "values": {"unscreened_plasma_energy_of_free_electrons_eV": 3.62, "least_unscreened_plasma_energy_over_polarisations_eV": 2.76, "polarisation_of_plasmon_and_onset": "along c", "lowest_plasmon_eV": 7.58, "interband_onset_eV": null, "reflectance_percent": {"450 nm": 46, "550 nm": 44, "633 nm": 46, "650 nm": 46}, "permittivity_at_633_nm": {"ε1": 1.2, "ε2": 11}, "dip_in_reflectance": {"wavelength_nm": 570, "reflectance_percent": 44}, "interband_ε2": {"0.5 eV": 28, "0.75 eV": 16, "1 eV": 13, "1.25 eV": 10, "1.5 eV": 11, "2 eV": 10, "3 eV": 7.5, "5 eV": 3.1}, "colour_CIELAB": {"L*": 73, "a*": 0, "b*": -2, "C*": 2}, "sunlight_absorbed_by_an_opaque_piece_percent": 51, "daylight_through_a_10_nm_film_percent": 39, "width_of_hyperbolic_range_eV": 0.0, "absorption_of_a_small_sphere_in_water_um2_per_um3": {"400 to 700 nm": 26, "700 to 1350 nm": 8.1}, "mean_interband_ε2_from_800_to_2500_nm": 14}, "ground_state": {"method": "r²SCAN", "program": "dft", "energy_above_hull_meV_per_atom": 83, "magnetic_order": "ferromagnetic", "kind_of_order_is_decided_in_this_method": false}, "notes_on_the_results": {"notes": ["The free electrons' plasma energy is 3.62 eV (2.8 across c and 4.9 along c). The plasmon is given for light polarised along c, where the crystal conducts best. That polarisation's ε₁ first rises through zero at 5.12 eV, but with an ε₂ of 2.4 that is too damped to count as a plasmon. With such a loss a zero counts only if its width is under a fifth of its energy, and this one's width is 1.69 eV. The lowest zero that is sharp, or has little loss, is the plasmon at 7.58 eV. By axis, the lowest plasmons are: none under 8 eV (a zero at 0.88 eV is too damped) across c and 7.58 eV (a zero at 5.12 eV is too damped) along c.", "Up to 8 eV, the mean ε₂ of the transitions between bands has a local peak of 3.2 at 6.8 eV. For light polarised along c, the ε₂ of the transitions between bands is already over 1 at 0.3 eV, the lowest energy that is looked at, so no onset is given. A clear window, in which it stays under 1 just above the plasmon, is looked for only where the plasmon lies under 5 eV.", "At 633 nm, by axis, ε is 5.3 + 11i across c and −7.1 + 9.4i along c. Depending on the polarisation, it reflects 38% across c and 61% along c, a contrast of 23 points.", "Between 0.5 and 5 eV, a small sphere of it in water absorbs with its most prominent peak at 4.29 eV, where its cross-section for each volume is 86 μm² per μm³ and ε is −1.2 + 3.4i for the polarisation that absorbs most. The sphere's plasmon needs ε₁ near −3.5 and a small ε₂.", "From 0.88 eV to 2.57 eV, ε₁ is negative for one polarisation and positive for another, and that is the widest of several such stretches. But to count as hyperbolic it has to be larger in size than ε₂ in both, and no such range is 0.05 eV wide. Within that stretch it comes nearest at 1.40 eV, where ε is 5.9 + 8.8i across c and −10 + 15i along c.", "The remaining notes are on the crystal's structure and ground state.", "The magnetic order is undecided, since the lowest states are too close to rank with confidence. DFT often gives a metal weak moments that the real one lacks, so this one's may not be real."]}, "run_times": {"this_property": ["r²SCAN single point with independent-particle optics (5 atoms, 896 k-points, 448-point k-mesh for the optics, 78 bands, k·p interpolation between the k-points, spin-polarised): 53 s on 4 vCPUs (Intel Xeon)."]}}